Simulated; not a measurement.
{"material": "ScGa on CdTe(001)", "family": "metallic compounds on III–V and II–VI semiconductors", "design": {"semiconductor": "CdTe", "face": "(001)", "contact": "ScGa"}, "name": "ScGa on CdTe(001)", "semiconductor": "CdTe", "semiconductor_face": "(001)", "contact": "ScGa", "contact_structure": "relaxed from COD 2310243", "contact_space_group": "Cmcm", "spin": "none, so any magnetic order is left out", "terminating_element": null, "segregated_element": null, "method": "Periodic cells of alternating semiconductor and contact, each with two interfaces and its own orientation of the contact, which takes the strain. The learned potential PET-MAD chose each cell's endings and arrangement. Our DFT code then relaxed all but the semiconductor's middle in r²SCAN (PAW, 480 eV). A barrier joins r²SCAN's Fermi level to the bulk's HSE06 band edges through the electrostatic potential in that middle, with spin–orbit coupling in the valence edge. It and the interface energy are means of the cell's two interfaces. The interface energy is against the bulk semiconductor and the strained contact, whose strain energy is the learned potential's, at the chemical potentials given, which are in the middle of any range that is left free, and against the pure element for any added atoms. That with no reservoir has each cell at the potentials that favour it least, of those that the two crystals allow. A relaxation has settled once its forces are under 0.12 eV/Å and the next step promises under 0.03 eV, or once they are under 0.35 eV/Å and two steps have gained under 0.03 eV.", "check_against_measurements": {"summary": "This method failed its comparison with measurements on such contacts. Against 47 published barriers of cleanly laid contacts on III–V crystals, nearly all pure metals and two on an antimony-covered face, it was 0.30 eV off (root mean square), and 0.19 eV too low on average. The difference between two contacts on one crystal was 0.22 eV off, which is worse than the 0.17 eV of predicting none, though the difference between two semiconductors under one metal did beat that. These compounds, the ordered alloys and interface energies are unchecked. So these values are this method's, and aren't known to be a real contact's.", "properties": {}}, "notes": ["every interface is clean and at 0 K; the search lets the outer 3 to 4 Å of each crystal mix, which for a reactive metal can take up most or all of the contact, as that may be only 11 Å thick", "the search is short and can miss the lowest arrangement, and the barriers have no image lowering or band bending", "the k-mesh is shifted to leave out the zone's centre, so states at a band's very edge aren't sampled; a negative barrier means that the Fermi level lies in the band, and its size is rough", "VASP supplied the band edges' small steps from the k-mesh to the true extrema, and the spin–orbit shift", "the comparison with measurements above has no II–VI crystal; in a separate one, electron barriers on ZnS, ZnTe and CdTe were nearly 0.4 eV too low"], "caution": "Some of these results are doubtful; see the notes after them.", "electron_barrier_eV": 0.63, "hole_barrier_eV": 0.61, "hse06_band_gap_eV": 1.24, "interface_energy_J_per_m2": -0.18, "interface_energy_with_no_reservoir_J_per_m2": 0.64, "values_are": "means over the cells", "cells_without_a_result": 0, "barrier_standard_error_eV": 0.16, "barrier_standard_error_is": "from the difference between a cell's two interfaces", "chemical_potentials_against_the_elements_eV": {"Cd": -0.57, "Te": -0.57, "Sc": -0.7, "Ga": -0.7}, "cells": [{"contact_face": "(110)", "contact_strains_percent": [5.5, -3.6], "area_angstrom2": 107.6, "formula": "Cd35Ga30Sc40Te42", "electron_barrier_eV": 0.63, "hole_barrier_eV": 0.61, "interface_energy_J_per_m2": -0.18, "rough_electron_barriers_at_the_semiconductors_upper_and_lower_faces_from_the_field_in_its_middle_eV": [0.47, 0.79], "k_mesh": [4, 2, 1], "largest_force_eV_per_angstrom": 0.036, "relaxation_settled": true, "thickest_mixed_layer_angstrom": 0.0, "contact_atoms": 70, "contact_atoms_over_3.6_angstrom_from_the_semiconductors": 50, "structure_from_the_learned_potential": {"lattice_angstrom": [[4.639, 4.639, 0.0], [-13.917, 9.278, 0.0], [-7.11, 4.061, 38.685]], "species": ["Ga", "Ga", "Ga", "Ga", "Ga", "Ga", "Ga", "Ga", "Ga", "Ga", "Sc", "Sc", "Sc", "Sc", "Sc", "Sc", "Sc", "Sc", "Sc", "Sc", "Te", "Te", "Te", "Te", "Te", "Cd", "Te", "Te", "Cd", "Cd", "Cd", "Cd", "Te", "Te", "Te", "Te", "Te", "Cd", "Cd", "Cd", "Cd", "Cd", "Te", "Te", "Te", "Te", "Te", "Cd", "Cd", "Cd", "Cd", "Cd", "Te", "Te", "Te", "Te", "Te", "Cd", "Cd", "Cd", "Cd", "Cd", "Te", "Te", "Te", "Te", "Te", "Cd", "Cd", "Cd", "Cd", "Cd", "Te", "Te", "Te", "Te", "Te", "Cd", "Cd", "Cd", "Cd", "Cd", "Te", "Te", "Te", "Te", "Te", "Cd", "Cd", "Cd", "Cd", "Cd", "Te", "Te", "Te", "Te", "Te", "Sc", "Sc", "Sc", "Sc", "Sc", "Sc", "Sc", "Sc", "Sc", "Sc", "Ga", "Ga", "Ga", "Ga", "Ga", "Ga", "Ga", "Ga", "Ga", "Ga", "Sc", "Sc", "Sc", "Sc", "Sc", "Sc", "Sc", "Sc", "Sc", "Sc", "Ga", "Ga", "Ga", "Ga", "Ga", "Ga", "Ga", "Ga", "Ga", "Ga", "Sc", "Sc", "Sc", "Sc", "Sc", "Sc", "Sc", "Sc", "Sc", "Sc"], "cartesian_positions_angstrom": [[-2.971, 7.524, -16.276], [-10.398, 9.379, -16.248], [-6.675, 8.445, -16.261], [0.712, 6.565, -16.236], [-0.213, 1.016, -16.228], [-5.128, 6.492, -15.53], [-7.956, 13.003, -15.468], [-1.486, 5.562, -15.468], [-8.876, 7.444, -15.429], [2.252, 4.652, -15.351], [-5.543, 3.775, -14.672], [1.919, 1.924, -14.654], [-4.573, 9.362, -14.662], [-8.27, 10.216, -14.647], [-1.839, 2.793, -14.625], [-6.838, 7.143, -13.485], [-10.777, 8.092, -13.389], [-3.254, 6.228, -13.384], [0.27, 5.288, -13.305], [4.313, 4.355, -13.274], [-10.092, 10.864, -12.565], [-3.727, 3.362, -12.544], [0.066, 2.505, -12.525], [-2.69, 9.129, -12.519], [-6.418, 9.847, -12.483], [-4.973, 7.19, -11.03], [-1.586, 5.827, -11.018], [-12.335, 8.459, -11.033], [0.912, 4.578, -9.884], [3.681, 4.652, -9.797], [-3.58, 4.474, -9.439], [-10.122, 9.301, -9.315], [-9.332, 6.782, -8.441], [-4.631, 6.884, -8.21], [0.013, 2.316, -8.291], [-9.407, 11.659, -8.073], [0.223, 6.86, -8.063], [-6.86, 11.572, -6.626], [-2.251, 7.0, -6.588], [-7.135, 6.971, -6.658], [2.198, 2.299, -6.496], [-2.121, 2.335, -6.468], [-11.598, 9.278, -4.92], [-2.32, 9.278, -4.92], [-6.959, 9.278, -4.92], [2.32, 4.639, -4.92], [-2.32, 4.639, -4.92], [-4.639, 9.278, -3.28], [0.0, 4.639, -3.28], [-4.639, 4.639, -3.28], [-9.278, 9.278, -3.28], [0.0, 0.0, -3.28], [-9.278, 6.959, -1.64], [0.0, 6.959, -1.64], [-4.639, 6.959, -1.64], [-9.278, 11.598, -1.64], [0.0, 2.32, -1.64], [-2.32, 6.959, 0.0], [2.32, 2.32, 0.0], [-2.32, 2.32, 0.0], [-6.959, 6.959, 0.0], [-6.959, 11.598, 0.0], [-2.32, 9.278, 1.64], [2.32, 4.639, 1.64], [-2.32, 4.639, 1.64], [-6.959, 9.278, 1.64], [-11.598, 9.278, 1.64], [0.0, 4.639, 3.28], [-9.278, 9.278, 3.28], [0.0, 0.0, 3.28], [-4.639, 4.639, 3.28], [-4.639, 9.278, 3.28], [0.0, 6.959, 4.92], [-9.278, 11.598, 4.92], [0.0, 2.32, 4.92], [-4.639, 6.959, 4.92], [-9.278, 6.959, 4.92], [2.296, 2.325, 6.582], [-6.985, 6.891, 6.501], [-6.937, 11.687, 6.538], [-2.326, 2.386, 6.598], [-2.288, 6.863, 6.543], [-6.933, 4.594, 8.127], [-6.776, 9.255, 8.072], [2.271, 4.67, 8.214], [-2.195, 4.672, 8.311], [-11.814, 9.27, 8.335], [-9.241, 9.499, 9.207], [-4.608, 5.451, 9.605], [-4.486, 8.178, 9.629], [0.17, 5.164, 10.217], [4.214, 4.597, 10.331], [-8.552, 10.563, 11.848], [1.681, 2.224, 11.868], [-2.049, 3.106, 11.9], [-4.755, 9.914, 11.906], [-5.737, 4.03, 11.926], [2.208, 4.99, 12.732], [-5.101, 6.901, 12.72], [-1.358, 5.858, 12.775], [-12.731, 8.779, 12.828], [-8.883, 7.887, 12.995], [-0.142, 2.831, 14.035], [-10.396, 11.191, 14.039], [-6.636, 10.296, 14.034], [-3.822, 3.78, 14.047], [-2.902, 9.38, 14.042], [-3.233, 6.615, 14.77], [-6.907, 7.547, 14.815], [0.472, 5.668, 14.856], [-10.759, 8.478, 14.854], [4.101, 4.752, 14.872], [-8.276, 12.064, 15.601], [-9.149, 6.536, 15.602], [-5.418, 5.604, 15.602], [-1.726, 4.668, 15.61], [1.944, 3.712, 15.642], [-4.842, 8.386, 16.6], [-1.163, 7.457, 16.602], [-8.589, 9.308, 16.58], [-12.333, 10.233, 16.62], [-2.104, 1.882, 16.636], [-10.066, 12.785, 17.69], [-6.343, 11.856, 17.668], [0.139, 4.45, 17.693], [-3.541, 5.373, 17.673], [-7.25, 6.3, 17.664], [-10.377, 10.031, 18.676], [-6.662, 9.111, 18.668], [-0.183, 1.69, 18.7], [-3.89, 2.634, 18.699], [-2.949, 8.196, 18.689], [-8.863, 8.046, 19.359], [-5.158, 7.135, 19.368], [-12.588, 8.974, 19.354], [2.249, 5.278, 19.376], [-1.453, 6.21, 19.374], [-4.571, 9.947, 20.398], [-5.498, 4.391, 20.399], [-8.263, 10.856, 20.371], [1.932, 2.518, 20.365], [-1.779, 3.458, 20.387], [-0.46, 0.445, 21.443], [-10.659, 8.773, 21.428], [0.474, 6.024, 21.46], [-3.25, 6.951, 21.456], [-6.934, 7.861, 21.47]]}, "structure_relaxed_in_r2scan": {"lattice_angstrom": [[4.639, 4.639, 0.0], [-13.917, 9.278, 0.0], [-7.093, 4.089, 38.686]], "species": ["Ga", "Ga", "Ga", "Ga", "Ga", "Ga", "Ga", "Ga", "Ga", "Ga", "Sc", "Sc", "Sc", "Sc", "Sc", "Sc", "Sc", "Sc", "Sc", "Sc", "Te", "Te", "Te", "Te", "Te", "Cd", "Te", "Te", "Cd", "Cd", "Cd", "Cd", "Te", "Te", "Te", "Te", "Te", "Cd", "Cd", "Cd", "Cd", "Cd", "Te", "Te", "Te", "Te", "Te", "Cd", "Cd", "Cd", "Cd", "Cd", "Te", "Te", "Te", "Te", "Te", "Cd", "Cd", "Cd", "Cd", "Cd", "Te", "Te", "Te", "Te", "Te", "Cd", "Cd", "Cd", "Cd", "Cd", "Te", "Te", "Te", "Te", "Te", "Cd", "Cd", "Cd", "Cd", "Cd", "Te", "Te", "Te", "Te", "Te", "Cd", "Cd", "Cd", "Cd", "Cd", "Te", "Te", "Te", "Te", "Te", "Sc", "Sc", "Sc", "Sc", "Sc", "Sc", "Sc", "Sc", "Sc", "Sc", "Ga", "Ga", "Ga", "Ga", "Ga", "Ga", "Ga", "Ga", "Ga", "Ga", "Sc", "Sc", "Sc", "Sc", "Sc", "Sc", "Sc", "Sc", "Sc", "Sc", "Ga", "Ga", "Ga", "Ga", "Ga", "Ga", "Ga", "Ga", "Ga", "Ga", "Sc", "Sc", "Sc", "Sc", "Sc", "Sc", "Sc", "Sc", "Sc", "Sc"], "cartesian_positions_angstrom": [[-2.975, 7.527, -16.275], [-10.402, 9.385, -16.26], [-6.665, 8.44, -16.261], [0.712, 6.564, -16.247], [-0.215, 1.01, -16.234], [-5.132, 6.474, -15.559], [-7.953, 12.993, -15.49], [-1.484, 5.554, -15.486], [-8.876, 7.426, -15.442], [2.248, 4.641, -15.367], [-5.557, 3.785, -14.672], [1.904, 1.93, -14.644], [-4.578, 9.355, -14.618], [-8.266, 10.215, -14.654], [-1.844, 2.801, -14.637], [-6.818, 7.136, -13.494], [-10.767, 8.07, -13.415], [-3.264, 6.204, -13.395], [0.288, 5.266, -13.309], [4.319, 4.339, -13.275], [-10.084, 10.856, -12.587], [-3.74, 3.318, -12.564], [0.043, 2.479, -12.512], [-2.666, 9.15, -12.478], [-6.446, 9.827, -12.452], [-4.921, 7.194, -11.072], [-1.618, 5.789, -11.018], [-12.293, 8.475, -11.036], [0.926, 4.597, -9.906], [3.683, 4.684, -9.851], [-3.615, 4.509, -9.39], [-10.111, 9.277, -9.257], [-9.324, 6.76, -8.411], [-4.641, 6.944, -8.233], [0.014, 2.331, -8.302], [-9.403, 11.668, -8.097], [0.208, 6.868, -8.066], [-6.878, 11.572, -6.614], [-2.261, 6.998, -6.589], [-7.115, 6.969, -6.646], [2.202, 2.304, -6.507], [-2.126, 2.332, -6.477], [-11.598, 9.278, -4.92], [-2.32, 9.278, -4.92], [-6.959, 9.278, -4.92], [2.32, 4.639, -4.92], [-2.32, 4.639, -4.92], [-4.639, 9.278, -3.28], [0.0, 4.639, -3.28], [-4.639, 4.639, -3.28], [-9.278, 9.278, -3.28], [0.0, 0.0, -3.28], [-9.278, 6.959, -1.64], [0.0, 6.959, -1.64], [-4.639, 6.959, -1.64], [-9.278, 11.598, -1.64], [0.0, 2.32, -1.64], [-2.32, 6.959, 0.0], [2.32, 2.32, 0.0], [-2.32, 2.32, 0.0], [-6.959, 6.959, 0.0], [-6.959, 11.598, 0.0], [-2.32, 9.278, 1.64], [2.32, 4.639, 1.64], [-2.32, 4.639, 1.64], [-6.959, 9.278, 1.64], [-11.598, 9.278, 1.64], [0.0, 4.639, 3.28], [-9.278, 9.278, 3.28], [0.0, 0.0, 3.28], [-4.639, 4.639, 3.28], [-4.639, 9.278, 3.28], [0.0, 6.959, 4.92], [-9.278, 11.598, 4.92], [0.0, 2.32, 4.92], [-4.639, 6.959, 4.92], [-9.278, 6.959, 4.92], [2.293, 2.332, 6.591], [-6.982, 6.91, 6.492], [-6.944, 11.686, 6.532], [-2.323, 2.386, 6.603], [-2.292, 6.877, 6.542], [-6.95, 4.613, 8.109], [-6.765, 9.257, 8.078], [2.27, 4.674, 8.228], [-2.184, 4.684, 8.308], [-11.828, 9.26, 8.338], [-9.249, 9.52, 9.166], [-4.613, 5.441, 9.592], [-4.474, 8.175, 9.653], [0.181, 5.143, 10.252], [4.196, 4.585, 10.353], [-8.543, 10.566, 11.827], [1.686, 2.216, 11.843], [-2.064, 3.114, 11.889], [-4.733, 9.963, 11.886], [-5.737, 4.029, 11.907], [2.198, 4.991, 12.744], [-5.138, 6.894, 12.746], [-1.356, 5.856, 12.795], [-12.753, 8.781, 12.848], [-8.887, 7.909, 13.028], [-0.146, 2.807, 14.028], [-10.403, 11.173, 14.029], [-6.631, 10.277, 14.032], [-3.827, 3.749, 14.056], [-2.907, 9.358, 14.04], [-3.238, 6.612, 14.778], [-6.906, 7.552, 14.842], [0.469, 5.664, 14.893], [-10.775, 8.484, 14.877], [4.092, 4.754, 14.905], [-8.289, 12.049, 15.61], [-9.152, 6.522, 15.616], [-5.422, 5.583, 15.61], [-1.732, 4.646, 15.619], [1.93, 3.693, 15.649], [-4.838, 8.385, 16.599], [-1.173, 7.46, 16.605], [-8.602, 9.305, 16.562], [-12.341, 10.239, 16.613], [-2.106, 1.89, 16.64], [-10.06, 12.777, 17.689], [-6.339, 11.844, 17.662], [0.139, 4.44, 17.694], [-3.538, 5.368, 17.67], [-7.24, 6.287, 17.658], [-10.374, 10.04, 18.687], [-6.657, 9.122, 18.67], [-0.18, 1.696, 18.71], [-3.886, 2.646, 18.708], [-2.945, 8.203, 18.696], [-8.86, 8.031, 19.364], [-5.16, 7.123, 19.375], [-12.587, 8.954, 19.361], [2.247, 5.26, 19.373], [-1.451, 6.196, 19.388], [-4.569, 9.954, 20.397], [-5.497, 4.396, 20.396], [-8.263, 10.86, 20.368], [1.93, 2.524, 20.359], [-1.77, 3.469, 20.392], [-0.456, 0.447, 21.457], [-10.642, 8.776, 21.435], [0.501, 6.03, 21.477], [-3.246, 6.961, 21.46], [-6.922, 7.868, 21.474]]}}], "notes_on_the_results": {"notes": ["in cell 1 the two interfaces together are rich in the semiconductor's anions, as the search could choose among a face's endings and add atoms; a real contact with fewer to draw on could have another barrier", "a negative interface energy may mean that the two crystals gain by reacting, or may come from where a free chemical potential was put in its range. The barrier is that of the arrangements found, and another search could give a different one", "the search could add or remove atoms at the chemical potentials given, as if from a reservoir, and the interface energy includes what that gained; had the two crystals been their only source, with pure elements left over, the same cells would give 0.64 J/m², or less if those elements reacted in turn", "the calculated gap is 0.2 to 0.4 eV narrower than the measured one"]}, "run_times": ["structure search with the learned potential PET-MAD (147 atoms): 514 s on 16 vCPUs (Intel Xeon).", "r²SCAN relaxation in our DFT code (147 atoms): 201 s on 16 vCPUs (AMD EPYC).", "r²SCAN single point in our DFT code (147 atoms): 1,100 s on 60 vCPUs (Intel Xeon)."]}